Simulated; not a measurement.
{"formula": "ZnSnSb2", "space_group": "I-42d", "property": "spin–orbit splittings at the band edges", "method": {"name": "r²SCAN with spin–orbit coupling", "program": "dft", "known_error": "In our tests on 11 semiconductors with no atom heavier than tellurium, r²SCAN's split-off energies were typically 5% under the measured ones (in Carrier and Wei, arXiv:cond-mat/0403409), while its gaps are usually too narrow, and its spin splittings have had only one test against measurement (Sakano et al., arXiv:1205.3005)."}, "notes": ["The bands, and so the gap, were made self-consistent with spin–orbit coupling, with no atom moved.", "The remaining notes are on the crystal's structure and ground state.", "With spin–orbit coupling a gap in r²SCAN+rVV10 is usually too narrow, so it needn't be nearer the real one than the gap without."], "caution": "The crystal's structure or ground state is in some doubt; see the notes after the results.", "structure": {"cell": {"a": 6.28, "c": 12.601}, "sites": [["Zn", "4a", 0, 0, 0], ["Sn", "4b", 0, 0, 0.5], ["Sb", "8d", 0.2233, 0.25, 0.125]], "relaxed_in": "r²SCAN+rVV10", "starting_structure": "a calculated one from the Materials Project"}, "values": {"r²SCAN_gap_without_the_coupling_eV": 0.26, "r²SCAN_gap_with_the_coupling_eV": 0.0}, "measured": ["Measured: band gap 0.4 eV (chalcopyrite, 298 K).", "Measured: band gap 0.4 eV.", "Measured: band gap 0.4 eV (chalcopyrite)."], "ground_state": {"method": "r²SCAN+rVV10", "program": "dft", "energy_above_hull_meV_per_atom": 0, "magnetic_order": "none"}, "notes_on_the_results": {"notes": ["With the coupling any gap is under 0.05 eV in this functional, so there are no band edges to tell of.", "HSE06 with the coupling keeps a gap, of 0.32 eV.", "The remaining notes are on the crystal's structure and ground state.", "In r²SCAN+rVV10, a gap as narrow as this crystal's is often half the real one, or less."]}, "run_times": {"this_property": ["r²SCAN single point, 2 runs (8 atoms): 13 s (36 k-points) and 24 s (147 k-points) on 4 vCPUs (Intel Xeon).", "r²SCAN single point with band energies, 4 runs (8 atoms, 5×5×5 k-mesh): from 11 s (bands at 14 k-points) to 26 s (bands at 61 k-points) on 4 vCPUs (AMD EPYC), summing to 60 s.", "r²SCAN+SOC single point with band energies (8 atoms, 75 k-points, with a search for the band edges): 2.9 min on 16 vCPUs (AMD EPYC).", "Together these used 53 vCPU-minutes."]}}